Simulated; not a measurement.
{"formula": "CsBe2(BO3)F2", "space_group": "R32", "property": "second-order optical susceptibility", "method": {"name": "r²SCAN perturbation theory to third order, for the electrons at low frequency with the ions held", "program": "The DFT code, with our own scripts for the figures over directions", "known_error": "In our tests on 17 crystals with gaps over 1.5 eV in r²SCAN, a main entry was typically 15% from the one measured with infrared light and at worst 3 times it, in NaNO₂, and small entries were far rougher."}, "notes": ["The response has local fields but no excitons, and keeps r²SCAN's own gap, which is about 6.7 eV on its k-mesh, though a mesh can miss the band edges.", "d is half of χ⁽²⁾, in Voigt's notation with x along a and z along c. Symmetry, and Kleinman's at low frequency, gives the entries that aren't listed, and all change sign in the inverted crystal.", "A powder's d is Kurtz and Perry's root mean square over orientations, which ignores phase matching. The largest d is a size, without its sign.", "Miller's ratio is the powder's d over the cube of the mean linear susceptibility.", "The remaining notes are on the crystal's structure and ground state.", "The gap in r²SCAN is typically 20 to 30% too narrow, by our tests."], "values": {"powder_d_pm_per_V": 0.34, "largest_d_with_pump_and_harmonic_polarised_alike_pm_per_V": 0.5, "light_polarised_for_that_d": "along a", "d_pm_per_V": {"d11": 0.5}, "refractive_indices_for_light_polarised": {"across c": 1.515, "along c": 1.457}, "miller_ratio_pm_per_V": 0.182}, "structure": {"cell": {"a": 4.459, "c": 21.36}, "sites": [["Cs", "3a", 0, 0, 0], ["Be", "6c", 0, 0, 0.1925], ["B", "3b", 0, 0, 0.5], ["O", "9e", 0.3079, 0, 0.5], ["F", "6c", 0, 0, 0.2642]], "relaxed_in": "r²SCAN", "starting_structure": "a measured one from the Crystallography Open Database"}, "ground_state": {"method": "r²SCAN", "program": "dft", "energy_above_hull_meV_per_atom": 0, "magnetic_order": "none"}, "run_times": {"this_property": ["r²SCAN DFPT Raman tensors and χ⁽²⁾ with their ground state (9 atoms, 4×4×4 k-mesh, further k-points of its own for the field's response): 16 s on 16 vCPUs (AMD EPYC)."]}}